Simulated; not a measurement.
{"formula": "BaSe", "space_group": "Fm-3m", "property": "the optical frequencies, with the atoms that move in each", "method": {"name": "lattice dynamics at Γ, starting from the crystal as relaxed in r²SCAN+rVV10", "program": "our DFT code", "run_in": "r²SCAN+rVV10", "as_run": ["Our DFT code calculated the vibrations at Γ from displacements in r²SCAN+rVV10, for the relaxed crystal."], "in_general": "The harmonic frequencies at the zone centre of the primitive cell are calculated in the ground state's own method and magnetic order, for a metal or an insulator. They leave out the longitudinal shift, anharmonicity and the rest of the zone, so they can't show that a crystal is stable. Against 15 or more crystals' measurements, r²SCAN's and HSE06's highest frequency was typically 2 or 3% off, more if soft. Our DFT code gives the force constants, or VASP the forces on displaced atoms, from which our own scripts take them. The scripts impose the crystal's symmetry and the acoustic sum rule, and find the modes."}, "notes": ["Our DFT code calculated the vibrations at Γ from displacements in r²SCAN+rVV10, for the relaxed crystal."], "values": {"lowest_optical_vibration_at_Γ_in_cm⁻¹": 111, "highest_vibration_at_Γ_without_the_longitudinal_shift_in_cm⁻¹": 111}, "structure": {"cell": {"a": 6.608}, "sites": [["Ba", "4a", 0, 0, 0], ["Se", "4b", 0.5, 0.5, 0.5]], "relaxed_in": "r²SCAN+rVV10", "starting_structure": "a measured one from the Crystallography Open Database"}, "notes_on_the_results": {"notes": ["Optical vibrations at Γ in cm⁻¹: 111 (×3). Its kinetic energy is 63% Se and 37% Ba. In a polar crystal these are the transverse frequencies.", "Each element's frequency in cm⁻¹, if one of its atoms moved in every primitive cell, all in step, with the other atoms held, as a root mean square over sites and directions: Ba 67 and Se 89. The root mean square of all the frequencies at Γ, with the three acoustic ones as zero, is 79 cm⁻¹."]}, "run_times": {"this_calculation": ["Our DFT code, r²SCAN+rVV10 finite-difference Γ-point phonons with their ground state (2 atoms, 6×6×6 k-mesh): 14 s on 4 vCPUs (Intel Xeon)."]}}